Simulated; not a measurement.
{"formula": "BaSr2AlO4F", "space_group": "I4/mcm", "property": "point defect", "of": {"defect": "Ba on Sr's site"}, "method": {"name": "r²SCAN supercell at one k-point, searched from several starting structures in PBEsol, corrected for its size, and set against HSE06's band edges", "program": "VASP 6.6.1, with our DFT code for the band edges and the permittivity, and pydefect 0.10.1 for the correction", "known_error": "This sort of defect wasn't checked systematically, but donors' levels deeper than 0.1 eV were 0.4 eV from measured ones on average, and anion vacancies' 0.6 eV; formation energies were 0.5 eV off for Schottky and Frenkel pairs, nearly all in halides, and a like calculation of neutral oxygen vacancies was 0.8 eV off."}, "notes": ["Charges from +2 to −2 were calculated, in a supercell of 72 atoms whose images lie 9.8 Å apart. There, at one mean-value k-point, away from Γ, VASP relaxed 13 defect structures with PBEsol, and then, with r²SCAN, the best at each charge that the defect held. A relaxation stops, often at its first step in the second functional, once it is predicted to gain under 4 meV more in the first or 8 meV in the second, and that gain is counted. One that runs out of steps may have up to 50 meV left. The size correction (after Kumagai and Oba) uses a static permittivity of 12.2 to 13.9 by axis.", "An electron that might trap itself beside it wasn't sought. Only the nearest neighbours are listed, so longer bonds may be left out.", "The remaining notes are on the crystal's structure and ground state.", "The gap in r²SCAN is typically 20 to 30% too narrow, by our tests."], "caution": "Some of these results are doubtful; see the notes after them.", "values": {"stable_charges": null, "transition_levels": null, "formation_energy_with_fermi_level_at_valence_band_top_eV": null, "formation_energy_with_fermi_level_in_mid_gap_eV": null}, "structure": {"cell": {"a": 6.901, "c": 11.206}, "sites": [["Ba", "4a", 0, 0, 0.25], ["Sr", "8h", 0.1688, 0.6688, 0], ["Al", "4b", 0, 0.5, 0.25], ["O", "16l", 0.1385, 0.6385, 0.3535], ["F", "4c", 0, 0, 0]], "relaxed_in": "r²SCAN", "starting_structure": "a calculated one from the Materials Cloud three-dimensional crystals database, as copied in the data set Massive Atomic Diversity"}, "ground_state": {"method": "r²SCAN", "program": "our DFT code", "energy_above_hull_meV_per_atom": 0, "magnetic_order": "none"}, "notes_on_the_results": {"notes": ["The band edges are HSE06's, by our DFT code, 6.1 eV apart. Aligned by the mean electrostatic potential, HSE06's valence-band top lies 0.78 eV below r²SCAN's, and its conduction-band bottom 0.18 eV above r²SCAN's, whose gap is 5.16 eV with the supercell's settings. Unless it is said below, a deep level stays put while those edges move, so its depth changes by that edge's shift.", "The defect's levels aren't settled, since at a charge of +2 the whole cell rearranged. Started from the same rearrangement, the perfect supercell gains nothing that matters in PBEsol, so the rearrangement is the defect's own, and reaches too far for this cell.", "The study goes on without counting those runs of the defect, so none of the numbers below is settled. That leaves no calculated state at a charge of +2, though one there may be stable. It may lie far lower, so any formation energy below may be far too high, and any charge beyond those that were calculated is a guess. As the Fermi level rises through the gap, the defect's charge goes from +1 to 0, then −1. (+1/0) lies 0.76 eV above the valence-band top and 5.36 eV below the conduction-band bottom: its hole traps itself on a pair of O that were 2.68 Å apart. That comes from the closed shell's own orbital, counted from the band edge, which avoids the self-interaction that spreads such a carrier. This level moves with that edge, so HSE06's shift is no part of its depth. This study doesn't try the perfect crystal, which may trap a hole as deeply by itself. (0/−1) lies 6.01 eV above the valence-band top and 0.11 eV below the conduction-band bottom.", "At a charge of 0, it has 6 O at 2.58 to 2.75 Å and 2 F at 2.65 Å, where Sr had 6 O at 2.50 to 2.69 Å and 2 F at 2.57 Å. At a charge of −1, with one unpaired electron and 45% of the atoms' spin on one Ba, it has 6 O at 2.64 to 2.83 Å and 2 F at 2.66 Å, where Sr had 6 O at 2.50 to 2.69 Å and 2 F at 2.57 Å. At a charge of +1 the defect has the trapped hole. It is shared by two O, which close from 2.68 to 2.36 Å and hold 46% and 43% of its orbital.", "Formation energy, not settled: 0.52 eV with the Fermi level in mid-gap (−0.23 eV at the valence-band top and 0.42 eV at the conduction-band bottom), under the conditions of growth that favour the defect most, with chemical potentials, counted from the elements at 0 K, of 0.00 eV for Ba and −0.33 eV for Sr, in equilibrium with solid Ba₃AlO₄F (structure by analogy). Under the conditions that favour it least, it costs 0.44 eV more. Where the energy is below zero, the defect would form until it had moved the Fermi level.", "At a charge of +1 the defect can capture an electron from the conduction-band bottom, which frees 5.36 eV. Its luminescence isn't settled, since its levels aren't, so these numbers are only for information. The atoms then move, by 2.5 amu^½ Å in mass-weighted distance, and give 1.28 eV to phonons, so the emission peaks at 4.08 eV. Of that relaxation, 0.41 eV is the correction for the cell's size, mostly for the ions' polarisation beyond it. The motion and its forces are only those within the cell. By the forces that set off that motion, the phonons' mean energy is 58 meV, and so the Huang–Rhys factor is 22. That makes the band 0.64 eV wide at half its height in the cold, and 0.71 eV at 300 K. The two states' parabolas cross 3.3 eV up, which is the classical barrier to capture without light. Any error in HSE06's gap passes into these energies.", "At a charge of +2 at least one starting structure didn't settle, or rearranged the whole cell, and is left out.", "These further numbers aren't settled. A state at a charge of +2 isn't counted, since the whole cell rearranged. If it is counted, then by r²SCAN's own states, at +2, 0, −1 and −2, without the trapped one, the uncounted state at a charge of +2 misses being stable by 1.31 eV."]}, "run_times": {"this_property": ["Our DFT code, r²SCAN single point (18 atoms, 32 k-points): 8 s on 4 vCPUs (AMD EPYC).", "Our DFT code, HSE06 single point with band energies (18 atoms, 3×3×3 k-mesh, bands at 2 k-points): 40 s on 16 vCPUs (AMD EPYC).", "Our DFT code, r²SCAN single point with band energies (18 atoms, 75 k-points, bands at 4 k-points): 9 s on 4 vCPUs (AMD EPYC).", "Our DFT code, r²SCAN DFPT Γ-point phonons, permittivity and Born charges with their ground state (18 atoms, 32 k-points, further k-points of its own for the field's response): 32 s on 16 vCPUs (AMD EPYC).", "pydefect, finite-size charge corrections, 21 runs: 2 to 6 s each on 4 vCPUs, summing to 61 s.", "Its runs, timed or not, include those on the perfect crystal, and any on an element, but not those behind its hull of competing phases."]}}